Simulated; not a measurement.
{"formula": "TiV3O8", "space_group": "Cc", "property": "spontaneous polarisation and its reversal", "method": {"name": "r²SCAN+U (U = 1.4 eV on Ti and 1 eV on V), with a search for a non-polar structure from which the Berry phase could be followed, at 0 K", "program": "The DFT code, with our own scripts for that search", "known_error": "The error of these figures isn't known, since our tests against measurement counted no such run."}, "notes": ["Of six far references that were found, DFT was given only the two that a learned potential, PET-OMat, chose after relaxing each itself. No value here is the potential's.", "References were sought only in the crystal's primitive cell. An antipolar order that needs a larger cell wasn't tried, and could lie far lower, even below the crystal.", "The search can miss a real ferroelectric, as in our tests it did NaNO₂, which reverses by turning its groups.", "The remaining notes are on the crystal's structure and ground state.", "r²SCAN+U can choose the wrong magnetic order, or give one to a crystal that really has none.", "A U can give moments to a compound with one d electron that really has none, as it does the metal SrVO₃, and VO₂, whose ions really pair."], "caution": "Some of these results are doubtful; see the notes after them.", "structure": {"cell": {"a": 12.207, "b": 3.712, "c": 12.876, "beta": 107.42}, "sites": [["Ti", "4a", 0, 0.005, 0], ["V", "4a", 0.0869, 0.0465, 0.2916], ["V", "4a", 0.2915, 0.0505, 0.9815], ["V", "4a", 0.3818, 0.0007, 0.2733], ["O", "4a", 0.0519, 0.4941, 0.7898], ["O", "4a", 0.0569, 0.0002, 0.14], ["O", "4a", 0.1335, 0.0014, 0.4539], ["O", "4a", 0.2467, -0.0047, 0.8243], ["O", "4a", 0.3221, 0.497, 0.4901], ["O", "4a", 0.3248, -0.0005, 0.1399], ["O", "4a", 0.4246, 0.4984, 0.8105], ["O", "4a", 0.4531, 0.0036, 0.9672]], "relaxed_in": "r²SCAN+U (U = 1.4 eV on Ti and 1 eV on V)", "starting_structure": "a calculated one from the Alexandria database"}, "values": {"spontaneous_polarisation_μC_per_cm2": null, "switching_barrier_upper_bound_meV_per_atom": null, "polar_well_depth_upper_bound_meV_per_atom": null, "ideal_switching_field_upper_bound_MV_per_cm": null}, "ground_state": {"method": "r²SCAN+U", "program": "dft", "energy_above_hull_meV_per_atom": 23, "magnetic_order": "ferromagnetic"}, "notes_on_the_results": {"notes": ["This run failed a check, so its figures are only in these notes, as calculated, and aren't given as values. The non-polar structure that was found is so distant that, without a firm path to it, it says little of the polar well.", "No polarisation or barrier is given. The reference is a non-polar structure halfway to the reversed crystal, but it came out with no gap, or one under 0.15 eV, which in a magnet may be a failing of the calculation. Each atom is taken straight to a nearby place of its kind in the reversed copy, so routes on which a group turns far, and most on which layers slide, aren't tried.", "Relaxed with its symmetry held, the reference has space group C2/m, and came out 87.3 meV per atom above the crystal.", "With its own axes and origin, it has a = 11.307 Å, b = 3.601 Å, c = 14.689 Å and beta = 98.45°, with Ti at 4i (0.2633, 0, 0.3113), V at 4i (0.0038, 0, 0.7332), V at 4i (0.143, 0, 0.9644), V at 4i (0.149, 0, 0.5002), O at 2a (0, 0, 0), O at 2c (0, 0, 0.5), O at 4i (0.1163, 0, 0.851), O at 4i (0.1229, 0, 0.3753), O at 4i (0.1417, 0, 0.2175), O at 4i (0.1898, 0, 0.6568), O at 4i (0.3181, 0, 0.0009), O at 4i (0.3192, 0, 0.4718) and O at 4i (0.448, 0, 0.2824).", "Another reference, in space group Cccm, lies 229 meV per atom above the crystal. It gives no polarisation, since it came out with no gap, or one under 0.15 eV, which in a magnet may be a failing of the calculation.", "The lowest reference did relax, but we give no depth for the polar well where a calculation on its route failed or is in doubt.", "The search found only far references, which take a large shear, or a shift of over 1.2 Å for some atom or 0.56 Å as a root mean square. A real crystal may well not switch by so long a route.", "With a U this crystal's electrons have several states, which weren't searched again in the reference. That could therefore lie lower, so its energy, the well's depth and the field aren't given as values. Where a reference slides back into the crystal, it is relaxed again from a symmetric filling of the orbitals, which can leave it tens of meV per atom too high."]}, "run_times": {"this_property": ["The learned potential PET-OMat, screening of polarisation-switching paths (24 atoms, 6 paths): 76 s on 4 vCPUs (AMD EPYC).", "r²SCAN+U relaxation, 6 runs (24 atoms, spin-polarised): from 1.7 min (160 k-points, 5 steps) to 7.5 min (80 k-points, 28 steps) on 16 vCPUs (AMD EPYC), summing to 26 min.", "Together these used 7.0 vCPU-hours."]}}